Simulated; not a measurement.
{"formula": "Sr13Y6F43", "space_group": "R3", "property": "band gap and magnetic moments under pressure", "method": {"name": "r²SCAN, from cells of slightly less and more volume with the shape and atoms relaxed, at 0 K", "program": "dft", "known_error": "In our tests of r²SCAN on nine mostly stiff crystals without moments, the gap's dE/d ln V was on average 1.0 eV from the measured one and its dE/dP 7 meV per GPa, though a soft crystal's error per GPa can be many times that, and those tests say nothing of a magnet's slopes."}, "notes": ["The remaining notes are on the crystal's structure and ground state.", "r²SCAN can choose the wrong magnetic order, or give one to a crystal that really has none."], "caution": "Some of these results are doubtful; see the notes after them.", "values": {"gap_slope_with_pressure_meV_per_GPa": null, "gap_slope_with_log_volume_eV": null, "least_direct_gap_slope_with_log_volume_eV": null, "log_moment_slope_with_log_volume": null, "hydrostatic_bulk_modulus_GPa": null}, "structure": {"cell": {"a": 17.498, "c": 9.975}, "sites": [["Sr", "3a", 0, 0, 0], ["Sr", "9b", 0.0323, 0.765, 0.3233], ["Sr", "9b", 0.0691, 0.5059, 0.6485], ["Sr", "9b", 0.0983, 0.399, 0.3056], ["Sr", "9b", 0.1728, 0.7694, 0.6467], ["Y", "9b", 0.0162, 0.8738, 0.6584], ["Y", "9b", 0.1398, 0.0158, 0.3057], ["F", "3a", 0, 0, 0.3846], ["F", "9b", 0.0139, 0.9017, 0.218], ["F", "9b", 0.0179, 0.8791, 0.8925], ["F", "9b", 0.0297, 0.7535, 0.5759], ["F", "9b", 0.0379, 0.7546, 0.0683], ["F", "9b", 0.0707, 0.5014, 0.8965], ["F", "9b", 0.0708, 0.518, 0.3991], ["F", "9b", 0.0798, 0.1859, 0.4763], ["F", "9b", 0.087, 0.3828, 0.5592], ["F", "9b", 0.0893, 0.3925, 0.0521], ["F", "9b", 0.1158, 0.014, 0.7244], ["F", "9b", 0.1454, 0.0185, 0.0711], ["F", "9b", 0.1674, 0.7646, 0.3997], ["F", "9b", 0.1854, 0.7793, 0.8976], ["F", "9b", 0.1855, 0.1089, 0.4806]], "relaxed_in": "r²SCAN", "starting_structure": "a guess, made by putting other elements into another crystal's structure, and relaxing or resizing it with learned potentials"}, "ground_state": {"method": "r²SCAN", "program": "dft", "energy_above_hull_meV_per_atom": 14, "band_gap_eV": 0.82, "magnetic_order": "ferromagnetic", "kind_of_order_is_decided_in_this_method": false}, "notes_on_the_results": {"notes": ["Under pressure the structure rearranges, with atoms moving by up to 0.45 Å, so the numbers that follow may be far off, and don't count as results. With 2% less and more volume (steps of 0.02 in ln V), and the shape and atoms relaxed, in the same magnetic order, the pressure changes by +1.90 and −1.62 GPa, which is a bulk modulus of 88.2 GPa. Each 1% of volume changes a by 0.32% and c by 0.35%. The r²SCAN gap changes by +42 meV when squeezed and by −58 meV when stretched. Those make no single slope. The squeezed side alone gives a dE/d ln V of −2.08 eV and the stretched side −2.91, and neither counts as a result. The least direct gap changes by +39 meV when squeezed and by −74 meV when stretched. Those make no single slope. The squeezed side alone gives a dE/d ln V of −1.93 eV and the stretched side −3.72, and neither counts as a result. The moments are too weak for a slope, at 0.017 μB per atom. From the squeezed cell to the stretched one, the integral of the spin density's size is 0.017, 0.017 and 0.017 μB per atom.", "Its elastic constants didn't settle whether the structure is mechanically stable, and these results are for it with its symmetry kept.", "The remaining notes are on the crystal's structure and ground state.", "The crystal's relaxation moved far from the starting structure.", "The magnetic order is undecided, since no order with opposed spins was tried.", "Where a spin is spread over several atoms, as here, the gap in r²SCAN was typically about half of HSE06's in our tests."]}, "run_times": {"this_property": ["r²SCAN relaxation in a fixed cell, 5 runs (62 atoms, 54 k-points, spin-polarised): from 85 s (3 steps) to 6.5 min (6 steps) on 16 vCPUs, summing to 22 min.", "r²SCAN single point with band energies, 3 runs (62 atoms, 54 k-points, bands at 31 k-points, spin-polarised): 1.7 to 6.0 min each on 16 vCPUs, summing to 11 min.", "Together these used 8.7 vCPU-hours."]}}